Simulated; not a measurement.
{"formula": "RaCuTe2O7", "space_group": "Ama2", "property": "refractive index and optical absorption", "method": {"name": "r²SCAN by independent particles, moved to HSE06's gap, without excitons, local fields, phonons or spin–orbit coupling", "program": "dft", "known_error": "We have no test on magnets, and in our tests on 54 other crystals with direct gaps over 1.2 eV, it missed the refractive index measured below the gap by 3% on average."}, "notes": ["The onsets share the error of HSE06's gap. In our tests on nine magnetic oxides of copper, HSE06's gap was always wider than the measured one, by 1.4 eV on average.", "The remaining notes are on the crystal's structure and ground state.", "Nearly all the compounds of Ra from which the hull is built are copies of like elements' compounds, so a missing competing phase is likelier than usual.", "r²SCAN can choose the wrong magnetic order, or give one to a crystal that really has none."], "caution": "Some of these results are doubtful; see the notes after them.", "structure": {"cell": {"a": 5.512, "b": 15.976, "c": 7.259}, "sites": [["Ra", "4b", 0.25, 0.21, 0], ["Cu", "4b", 0.25, 0.1275, 0.4905], ["Te", "4b", 0.25, 0.4245, 0.7414], ["Te", "4b", 0.25, 0.4305, 0.2443], ["O", "4a", 0, 0, 0.1349], ["O", "4b", 0.25, 0.3703, 0.4997], ["O", "4b", 0.25, 0.4817, 0.9741], ["O", "8c", 0.003, 0.3475, 0.8123], ["O", "8c", 0.0068, 0.1413, 0.6871]], "relaxed_in": "r²SCAN", "starting_structure": "a guess, made by putting other elements into another crystal's structure, with its cell estimated from like compounds, by learned potentials and a fit to DFT's volumes"}, "values": {"refractive_index_at_long_wavelengths": 1.98, "electronic_permittivity": 3.93, "refractive_index_at_589_nm": 2.03, "refractive_index_at_589_nm_by_polarisation": {"along a": 2.11, "along b": 1.91, "along c": 2.08}, "birefringence_at_long_wavelengths": 0.163, "birefringence_at_589_nm": 0.203, "abbe_number": 25, "onset_of_direct_absorption_at_1_per_μm_eV": 3.73, "onset_above_band_gap_eV": 0.1, "onset_of_direct_absorption_at_10_per_μm_eV": 3.77, "direct_absorption_at_589_nm_per_μm": 0, "efficiency_of_an_ideal_solar_cell_0.5_μm_thick_by_direct_absorption_percent": 0.5}, "ground_state": {"method": "r²SCAN", "program": "dft", "energy_above_hull_meV_per_atom": 0, "magnetic_order": "antiferromagnetic"}, "notes_on_the_results": {"notes": ["Every transition is moved up by 1.96 eV, which makes the least direct gap 3.73 eV, as in HSE06. The band gap in HSE06 is 3.63 eV, and without phonons nothing is absorbed between the two.", "The transition across r²SCAN's least direct gap is forbidden or nearly so: its Kane energy 2|p|²/m is under 0.01 eV. No transition at that point up to 3.0 eV higher has a mean Kane energy of 1 eV. But absorption is strong just above that gap, so the transition across the least direct gap doesn't describe the edge.", "Some polarisation reaches 1 per μm at 3.73 eV, and at 3.87 eV all of them do, a spread of 0.14 eV. By axis, it is first reached at 3.73 eV along a, 3.87 eV along b and 3.82 eV along c.", "Up to 11 eV, the mean ε₂, smoothed by 0.1 eV, has peaks of 2.0 at 3.9 eV, 2.7 at 5.8 eV, 2.8 at 6.8 eV and 3.3 at 8.7 eV.", "The shift exceeds the gap that it corrects, so the strength of the absorption near the edge is uncertain. Where that absorption is strong, the index is uncertain too, even at long wavelengths. In a magnet one shift for all transitions is crude, and those within an ion's own shell, which colour many such crystals, are missing. If p, d or f levels of Te form a band edge, spin–orbit coupling mixes them, which can brighten a weak or forbidden transition, though not one that parity forbids, and can shrink the spread between polarisations.", "The order of its spins splits polarisations that the given structure makes alike, so the spread of the onsets is unsure, and the birefringence may owe something to that order.", "The remaining notes are on the crystal's structure and ground state.", "Without a U, the gap in r²SCAN of a compound with moments on an open d shell can be several times too narrow."]}, "run_times": {"this_property": ["HSE06 single point with band energies (44 atoms, 12 k-points, bands at 1 k-point, spin-polarised): 2.0 min on 32 vCPUs (Intel Xeon).", "r²SCAN single point with independent-particle optics, 2 runs (44 atoms, 60 k-points, spin-polarised): 1.8 min (1 k-point for the optics, 83 empty bands) and 72 min (155 empty bands, k·p interpolation between the k-points) on 16 vCPUs (Intel Xeon).", "Together these used 21 vCPU-hours."]}}